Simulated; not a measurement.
{"formula": "Cu7Zn3", "space_group": "C2/m", "property": "Bader charges", "method": {"name": "r²SCAN, with Bader's analysis of the density", "program": "our DFT code", "known_error": "In our tests on over 100 crystals, our DFT code's and VASP's mean charges of an element differed by 0.01 e in the median, and by about 0.3 e at most, in perchlorates, where our DFT code's match a calculation with all the electrons."}, "notes": ["A Bader charge is not an oxidation state: in a salt it's usually smaller, and in an alloy it also counts how the atoms share the space.", "Our own script averages the atoms' charges, and gives any maximum of the density on a bond between two like atoms of a non-metal or metalloid to those atoms.", "Electrons between the atoms, as in an electride, count as an atom's unless the density has a maximum there."], "structure": {"cell": {"a": 13.103, "b": 3.659, "c": 5.126, "beta": 101.98}, "sites": [["Cu", "2a", 0, 0, 0], ["Cu", "4i", 0.2, 0, 0.6013], ["Cu", "4i", 0.4001, 0, 0.1964], ["Cu", "4i", 0.4012, 0, 0.6976], ["Zn", "2c", 0, 0, 0.5], ["Zn", "4i", 0.1985, 0, 0.1079]], "relaxed_in": "r²SCAN", "starting_structure": "a calculated one from the Alexandria database"}, "values": {"mean_charges_e": {"Cu": -0.09, "Zn": 0.21}, "mean_basin_volumes_Å3": {"Cu": 12.1, "Zn": 11.9}}, "ground_state": {"method": "r²SCAN", "program": "our DFT code", "energy_above_hull_meV_per_atom": 2, "magnetic_order": "none"}, "run_times": {"this_property": ["Our DFT code, r²SCAN single point with Bader charges (10 atoms, 768 k-points): 22 s on 16 vCPUs (AMD EPYC)."]}}